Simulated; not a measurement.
{"formula": "GaAs", "crystal": "GaAs", "space_group": "F-43m", "property": "how much a point defect lowers the lattice thermal conductivity", "of": {"defect": "F on As's site", "site": "4c (0.25, 0.25, 0.25)", "charge": 0, "unpaired_electrons": 0, "guest's_distance_from_that_site_in_r²SCAN_Å": 1.17, "masses_amu": {"F": 19.0, "As": 74.9}, "1e20_per_cm3_as_percent_of_the_atoms": 0.23}, "series": ["Defects on As's site in GaAs, at a charge of 0, as scatterers of heat", "F on As's site in GaAs, at each charge, as a scatterer of heat", "F on As's site in different crystals, at a charge of 0, as a scatterer of heat"], "method": {"programs": "VASP 6.6.1 for the forces, phono3py 4.13 for three-phonon scattering and the Boltzmann equation, FourPhonon 1.3 for four-phonon scattering, and our own scripts for the sum over the three lowest branches, isotope scattering (by Tamura's formula), relaxations, force constants and T-matrix", "steps": ["The defect's spin and starting structure were taken from a separate search of ours in VASP, among several structures. By that search's energies in r²SCAN, set against HSE06's band edges, this is its stable charge for Fermi levels from 0.44 to 1.24 eV above the valence-band top, in a gap of 1.36 eV.", "It was relaxed in r²SCAN in supercells of 64 and 216 sites, and from r²SCAN's structure in HSE06 and in PBEsol in 64, each at that method's own lattice constants. Since one k-point can distort a defect in the small supercell, r²SCAN relaxed it there with 4 symmetric ones, and the force that one alone then leaves was taken out of the other two methods' relaxations. Its distances and stretching constants are given for the large supercell in r²SCAN, and for the small one in the other two.", "In each of those, force constants were calculated for the guest and its first neighbours, and for any far-moved or spin-bearing atoms and their neighbours, by moves of ±0.02 Å, with symmetry used for equivalent atoms. In r²SCAN's small supercell that was done for the nearest 19 atoms, out to about the second neighbours, and every method takes the outer ones' part from there. HSE06 and PBEsol take the change from the small supercell to the large one from r²SCAN. Further out, to about 11 Å, the change in the force constants comes from the defect's strain and the pure crystal's third-order constants.", "Each phonon's rate of scattering is the T-matrix's, which holds to all orders for one defect in an endless crystal (after Mingo and others, 2010). It's averaged over the defect's orientations, multiplied by the concentration, and added to the phonon's other rates. A rate that is given for a frequency is a weighted mean over the phonons within about 12% of it, each scaled to it as the fourth power (or within about 20% and as the square, for the pure crystal's). So near a sharp resonance it can be far from the rate at that very frequency. Mass and bonds interfere, so their separate parts don't add up to the whole. A resonance here is a frequency at which one scattering channel's phase shift rises through an odd multiple of π/2, where that channel scatters as strongly as it can. It may be sharp or very broad, and is counted only if the shift goes on by at least 0.1π before it falls back. The shifts are found with the crystal's spectrum smoothed over about 0.2% of its highest frequency, so a resonance that needs a sharper feature of that spectrum, such as a flat band's edge, isn't counted. In 200 tests on coarser grids of frequencies and wavevectors, 96% gave the same result within 3%. In the others the lowest resonance moved by up to 60%, or was found on only one grid.", "The pure crystal was relaxed in each method, at 0 K and with no thermal expansion. HSE06's was relaxed in r²SCAN with the hybrid's change in the forces and stress added, as found in a supercell of 64 atoms.", "Its harmonic force constants come from moving each atom by ±0.02 Å, in r²SCAN in a supercell of 216 atoms. HSE06's and PBEsol's are those, plus the method's own difference from r²SCAN in 64 atoms. Each supercell has one k-point, away from Γ, and a cutoff of 420 eV. The host's Ga has its d shell in the PAW core. The dipoles' long-range part has VASP's Born charges in PBEsol, and the electronic permittivity in r²SCAN from our DFT code. It's multiplied by 1.01 in HSE06 and 0.88 in PBEsol, as fitted to their distant force constants.", "Its third- and fourth-order constants were fitted to the forces in small, randomly shaken supercells, in r²SCAN and in PBEsol. HSE06 has no fit of its own. It takes r²SCAN's, with the third order multiplied by 1.03, the ratio of the two methods' cubic forces in one shaken supercell.", "The conductivity is the lattice's alone, with three-phonon, four-phonon and natural isotope scattering, and is a mean over directions unless one is named. Relaxation times were summed over a mesh of 29,791 wavevectors, except in the three lowest branches, which our own script summed over 6,000 distinct ones that crowd towards Γ. There the three- and four-phonon rates are interpolated, with the three-phonon ones near Γ calculated on meshes two and four times as fine. For longer waves than were calculated, both are taken to fall as the square of the frequency. What the full solution of the Boltzmann equation adds to the relaxation times' result was taken from a mesh of 9,261 wavevectors, and the tunnelling between branches was added."], "known_error": "This method missed our pass mark against measurements at 300 K. For 11 impurities that give few free carriers, r²SCAN's added thermal resistivity is typically off by a factor of 1.6, either way, where the mark was 1.5. The worst three are off by 2.5 to 3, and the conductivity itself typically by 22%. Of 21 pairs of their samples that differ clearly, 15 are in the right order. A twelfth impurity gave no result. The change in the force constants is cut off beyond the nearest atoms, in every method alike. Against r²SCAN's own forces for a frozen sound wave, on ten dopants, that put the bonds' part of the scattering off by about 10% in the middle of the acoustic band, and by a typical factor of 1.5 (2.7 at worst) at the lowest frequencies tested, either way. Against published calculations of 12 defects, r²SCAN's added resistivity is within 40% for nine. For three shallow dopants it's about two to four times smaller than theirs, which we haven't explained."}, "results": {"r²SCAN": {"mean_conductivity_at_300_K_W_per_m_K": {"pure": 43.2, "1e17 per cm³": 43.1, "1e18 per cm³": 42.4, "1e19 per cm³": 37.0, "1e20 per cm³": 20.4, "1e21 per cm³": 7.91}, "defects_per_cm3_that_lower_it_by": {"a tenth": 6.5e+18, "half": 8.6e+19}, "with_1e20_defects_per_cm3": {"fall_at_300_K_percent": 53, "added_thermal_resistivity_at_300_K_m_K_per_kW": 26, "conductivity_at_300_K_with_part_of_the_scattering_W_per_m_K": {"the change of mass alone": 37.6, "the change of the bonds alone": 18.9}, "other_conductivities_W_per_m_K": {"at 200 K": {"pure": 70.5, "with_defects": 27.4}, "at 400 K": {"pure": 30.7, "with_defects": 16.6}, "at 600 K": {"pure": 19.0, "with_defects": 12.1}, "with boundaries that limit free paths to 20 nm, at 300 K": {"pure": 7.19, "with_defects": 4.88}, "with boundaries that limit free paths to 100 nm, at 300 K": {"pure": 16.6, "with_defects": 8.43}, "with boundaries that limit free paths to 1000 nm, at 300 K": {"pure": 31.2, "with_defects": 13.3}}, "below_which_half_of_the_heat_is_carried_by_relaxation_times_at_300_K": {"frequency_THz": {"pure": 1.8}, "free_path_nm": {"pure": 190}}, "mean_scattering_rates_of_phonons_at_300_K_per_ns": {"0.5 THz": {"by_the_defects": 0.12, "by_their_mass_alone": 0.0068, "by_their_bonds_alone": 0.11, "in_the_pure_crystal": 2.2}, "1 THz": {"by_the_defects": 2.3, "by_their_mass_alone": 0.12, "by_their_bonds_alone": 2.7, "in_the_pure_crystal": 4.8}, "1.5 THz": {"by_the_defects": 24, "by_their_mass_alone": 0.69, "by_their_bonds_alone": 56, "in_the_pure_crystal": 9.0}, "2 THz": {"by_the_defects": 61, "by_their_mass_alone": 3.7, "by_their_bonds_alone": 81, "in_the_pure_crystal": 30}, "3 THz": {"by_the_defects": 82, "by_their_mass_alone": 17, "by_their_bonds_alone": 81, "in_the_pure_crystal": 49}, "4 THz": {"by_the_defects": 130, "by_their_mass_alone": 5.7, "by_their_bonds_alone": 110, "in_the_pure_crystal": 85}}}, "lowest_resonance": {"frequency_THz": 1.8}, "the_guest's_neighbours": [{"to": "2 Ga", "distance_Å": 2.02, "stretching_constant_eV_per_Å2": 2.4}, {"to": "2 Ga", "distance_Å": 3.02, "stretching_constant_eV_per_Å2": 0.0}], "As's_neighbours_in_the_pure_crystal": [{"to": "4 Ga", "distance_Å": 2.46, "stretching_constant_eV_per_Å2": 5.9}], "principal_stiffnesses_against_moving_that_atom_alone_eV_per_Å2": {"F": [1.5, 2.6, 6.6], "As in the pure crystal": [11.4, 11.4, 11.4]}}, "HSE06": {"mean_conductivity_at_300_K_W_per_m_K": {"pure": 46.9, "1e17 per cm³": 46.8, "1e18 per cm³": 46.0, "1e19 per cm³": 39.6, "1e20 per cm³": 21.5, "1e21 per cm³": 8.38}, "defects_per_cm3_that_lower_it_by": {"a tenth": 5.8e+18, "half": 7.9e+19}, "with_1e20_defects_per_cm3": {"fall_at_300_K_percent": 54, "added_thermal_resistivity_at_300_K_m_K_per_kW": 25, "conductivity_at_300_K_with_part_of_the_scattering_W_per_m_K": {"the change of mass alone": 40.7, "the change of the bonds alone": 20.1}, "other_conductivities_W_per_m_K": {"at 200 K": {"pure": 76.5, "with_defects": 28.9}, "at 400 K": {"pure": 33.4, "with_defects": 17.5}, "at 600 K": {"pure": 20.8, "with_defects": 12.8}, "with boundaries that limit free paths to 20 nm, at 300 K": {"pure": 7.42, "with_defects": 5.0}, "with boundaries that limit free paths to 100 nm, at 300 K": {"pure": 17.3, "with_defects": 8.64}, "with boundaries that limit free paths to 1000 nm, at 300 K": {"pure": 33.3, "with_defects": 13.7}}, "below_which_half_of_the_heat_is_carried_by_relaxation_times_at_300_K": {"frequency_THz": {"pure": 1.8}, "free_path_nm": {"pure": 220}}, "mean_scattering_rates_of_phonons_at_300_K_per_ns": {"0.5 THz": {"by_the_defects": 0.11, "by_their_mass_alone": 0.0065, "by_their_bonds_alone": 0.11}, "1 THz": {"by_the_defects": 2.2, "by_their_mass_alone": 0.11, "by_their_bonds_alone": 2.5, "in_the_pure_crystal": 4.4}, "1.5 THz": {"by_the_defects": 26, "by_their_mass_alone": 0.64, "by_their_bonds_alone": 49, "in_the_pure_crystal": 7.9}, "2 THz": {"by_the_defects": 61, "by_their_mass_alone": 3.3, "by_their_bonds_alone": 85, "in_the_pure_crystal": 27}, "3 THz": {"by_the_defects": 82, "by_their_mass_alone": 18, "by_their_bonds_alone": 83, "in_the_pure_crystal": 50}, "4 THz": {"by_the_defects": 130, "by_their_mass_alone": 5.8, "by_their_bonds_alone": 120, "in_the_pure_crystal": 70}}}, "lowest_resonance": {"frequency_THz": 1.8}, "the_guest's_neighbours": [{"to": "2 Ga"}, {"to": "2 Ga", "distance_Å": 3.03, "stretching_constant_eV_per_Å2": 0.0}], "As's_neighbours_in_the_pure_crystal": [{"to": "4 Ga", "distance_Å": 2.45, "stretching_constant_eV_per_Å2": 6.1}], "principal_stiffnesses_against_moving_that_atom_alone_eV_per_Å2": {"F": [1.6, 2.8, 6.3], "As in the pure crystal": [11.9, 11.9, 11.9]}}, "PBEsol": {"mean_conductivity_at_300_K_W_per_m_K": {"pure": 36.9, "1e17 per cm³": 36.9, "1e18 per cm³": 36.2, "1e19 per cm³": 31.3, "1e20 per cm³": 17.8, "1e21 per cm³": 7.2}, "defects_per_cm3_that_lower_it_by": {"a tenth": 5.9e+18, "half": 9e+19}, "with_1e20_defects_per_cm3": {"fall_at_300_K_percent": 52, "added_thermal_resistivity_at_300_K_m_K_per_kW": 29, "conductivity_at_300_K_with_part_of_the_scattering_W_per_m_K": {"the change of mass alone": 32.9, "the change of the bonds alone": 16.8}, "other_conductivities_W_per_m_K": {"at 200 K": {"pure": 61.0, "with_defects": 24.3}, "at 400 K": {"pure": 26.2, "with_defects": 14.3}, "at 600 K": {"pure": 16.1, "with_defects": 10.3}, "with boundaries that limit free paths to 20 nm, at 300 K": {"pure": 6.14, "with_defects": 4.24}, "with boundaries that limit free paths to 100 nm, at 300 K": {"pure": 13.6, "with_defects": 7.13}, "with boundaries that limit free paths to 1000 nm, at 300 K": {"pure": 25.8, "with_defects": 11.2}}, "below_which_half_of_the_heat_is_carried_by_relaxation_times_at_300_K": {"frequency_THz": {"pure": 1.6}, "free_path_nm": {"pure": 250}}, "mean_scattering_rates_of_phonons_at_300_K_per_ns": {"0.5 THz": {"by_the_defects": 0.16, "by_their_mass_alone": 0.0084, "by_their_bonds_alone": 0.16}, "1 THz": {"by_the_defects": 3.4, "by_their_mass_alone": 0.15, "by_their_bonds_alone": 4.4, "in_the_pure_crystal": 5.0}, "1.5 THz": {"by_the_defects": 61, "by_their_mass_alone": 1.0, "by_their_bonds_alone": 94, "in_the_pure_crystal": 11}, "2 THz": {"by_the_defects": 58, "by_their_mass_alone": 5.2, "by_their_bonds_alone": 66, "in_the_pure_crystal": 44}, "3 THz": {"by_the_defects": 69, "by_their_mass_alone": 21, "by_their_bonds_alone": 62, "in_the_pure_crystal": 70}, "4 THz": {"by_the_defects": 170, "by_their_mass_alone": 5.9, "by_their_bonds_alone": 87, "in_the_pure_crystal": 130}}}, "lowest_resonance": {"frequency_THz": 1.6}, "the_guest's_neighbours": [{"to": "2 Ga"}, {"to": "2 Ga", "distance_Å": 2.97, "stretching_constant_eV_per_Å2": 0.0}], "As's_neighbours_in_the_pure_crystal": [{"to": "4 Ga", "distance_Å": 2.46, "stretching_constant_eV_per_Å2": 5.9}], "principal_stiffnesses_against_moving_that_atom_alone_eV_per_Å2": {"F": [1.2, 2.3, 6.3], "As in the pure crystal": [10.9, 10.9, 10.9]}}}, "structure": {"host": {"cell_in_Å": {"r²SCAN": {"a": 5.672}, "HSE06": {"a": 5.667}, "PBEsol": {"a": 5.683}}, "sites_in_r²SCAN": [["Ga", "4a", 0.0, 0.0, 0.0], ["As", "4c", 0.25, 0.25, 0.25]], "starting_structure": "a measured one from the Crystallography Open Database"}, "the_guest's_place_in_r²SCAN_as_fractions_of_the_cell": [0.25, 0.043, 0.25], "nearby_atoms_in_r²SCAN_in_Å_from_the_guest_with_x_along_a_and_y_in_the_plane_of_a_and_b": [["F", 0.0, 0.0, 0.0], ["Ga", -1.39, -0.48, -1.39], ["Ga", 1.39, -0.48, 1.39], ["Ga", 0.99, 2.67, -0.99], ["Ga", -0.99, 2.67, 0.99], ["As", -2.87, -1.73, 0.04], ["As", -0.04, -1.73, 2.87], ["As", 2.87, -1.73, -0.04], ["As", 0.04, -1.73, -2.87], ["Ga", -1.43, -3.15, 1.43], ["Ga", 1.43, -3.15, -1.43], ["As", 2.61, 1.27, -2.61], ["As", -2.61, 1.27, 2.61], ["As", -2.73, 1.15, -2.73], ["As", 2.73, 1.15, 2.73]]}, "notes": {"on all the methods": ["These values are for this defect alone, spread at random, with no clusters or precipitates. The higher concentrations may be far more than the crystal can dissolve.", "In r²SCAN the guest has moved 1.2 Å off the site of the As that it replaces, so it isn't a plain substitution, and is more like an interstitial beside a vacancy.", "Spin–orbit coupling is left out.", "In r²SCAN, the added resistivity at 1e20 per cm³ changes by 1.2% without the finest mesh of wavevectors, by relaxation times, and by 0.18% if the second neighbours' own force constants come from the strain alone.", "The pure crystal's own force constants and scattering rates were calculated once beforehand, in 113 core-hours, which the runs below leave out."], "on r²SCAN": ["Left free, it lost some of the symmetry of r²SCAN's structure in the small supercell, but gained under 1 meV by that. The single k-point lacks that symmetry too and is the likely cause, so it was relaxed again with the symmetry held, and that is the structure used."], "on PBEsol": ["Left free, it lost some of the symmetry of r²SCAN's structure in the small supercell, but gained under 1 meV by that. The single k-point lacks that symmetry too and is the likely cause, so it was relaxed again with the symmetry held, and that is the structure used."]}, "run_times": ["r²SCAN relaxation in VASP, 4 runs (64 to 216 atoms): 456 to 1,550 s each on 32 vCPUs (AMD EPYC, Intel Xeon).", "r²SCAN relaxation in VASP (64 atoms): 64 s on 16 vCPUs (AMD EPYC).", "r²SCAN force constants in VASP (64 atoms): 1,725 s on 16 vCPUs (Intel Xeon).", "the change in the force constants, and the supercell's stability, 4 runs: 1 to 2 s each on 4 vCPUs (AMD EPYC).", "r²SCAN force constants in VASP, 5 runs (216 atoms): 974 to 1,710 s each on 32 vCPUs (AMD EPYC, Intel Xeon).", "the T-matrix, and the Boltzmann equation in phono3py, 3 runs: 268 to 453 s each on 16 vCPUs (AMD EPYC, Intel Xeon).", "the scattering's phase shifts, for any resonances, 3 runs: 61 to 84 s each on 16 vCPUs (AMD EPYC, Intel Xeon).", "HSE06 relaxation in VASP (64 atoms): 425 s on 16 vCPUs (AMD EPYC).", "HSE06 force constants in VASP, 2 runs (64 atoms): 586 to 2,244 s each on 16 vCPUs (Intel Xeon).", "PBEsol relaxation in VASP, 2 runs (64 atoms): 92 to 144 s each on 16 vCPUs (AMD EPYC, Intel Xeon).", "PBEsol force constants in VASP (64 atoms): 382 s on 16 vCPUs (Intel Xeon)."]}